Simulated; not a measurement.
{"formula": "LaNbO3(TeO3)", "space_group": "P-1", "property": "electronic permittivity and Born charges", "method": {"name": "HSE06 perturbation theory, with the ions held, on the structure from r²SCAN", "program": "dft", "known_error": "In our tests of HSE06 on 19 crystals without moments, the electronic permittivity was typically 2% from the measured one, and at worst 35% too low."}, "notes": ["The indices and the reflectance, at normal incidence, hold well below the gap and above the vibrations, and the polarisability is by Clausius and Mossotti's relation. A single permittivity is a mean over directions, and the single index and the reflectance follow from the mean electronic permittivity. The principal indices are listed lowest first, and the birefringence is their spread.", "Tensors have x along a and y in the plane of a and b, and a Born tensor is that of the atom at its site's listed position, with a row for each direction of the field. An element's sites are numbered in the structure's order.", "The structure's stability wasn't tested in HSE06.", "The values leave out spin–orbit coupling.", "The remaining notes are on the crystal's structure and ground state.", "In a wide-gap oxide of Ti, V, Nb, Ta, Mo or W, the gap in r²SCAN is typically 0 to 15% below the measured edge of absorption, by our tests."], "structure": {"cell": {"a": 6.809, "b": 7.438, "c": 10.794, "alpha": 79.73, "beta": 77, "gamma": 89.73}, "sites": [["La", "2i", 0.1712, 0.2157, 0.1546], ["La", "2i", 0.2609, 0.36, 0.4949], ["Nb", "2i", 0.315, 0.0443, 0.8027], ["Nb", "2i", 0.3263, 0.5399, 0.8002], ["Te", "2i", 0.1696, 0.7011, 0.2003], ["Te", "2i", 0.236, 0.87, 0.4977], ["O", "2i", 0.0004, 0.1011, 0.7875], ["O", "2i", 0.0072, 0.4803, 0.8197], ["O", "2i", 0.0319, 0.1786, 0.4043], ["O", "2i", 0.1056, 0.6268, 0.3836], ["O", "2i", 0.2132, 0.7848, 0.8179], ["O", "2i", 0.2494, 0.0662, 0.969], ["O", "2i", 0.318, 0.4457, 0.9642], ["O", "2i", 0.3185, 0.0418, 0.5895], ["O", "2i", 0.3485, 0.6509, 0.5731], ["O", "2i", 0.3564, 0.3148, 0.7193], ["O", "2i", 0.3956, 0.3897, 0.2583], ["O", "2i", 0.4155, 1.002, 0.2194]], "relaxed_in": "r²SCAN", "starting_structure": "a measured one from the Crystallography Open Database"}, "values": {"electronic_permittivity": 4.2, "refractive_index": 2.05, "principal_refractive_indices": [1.984, 2.049, 2.112], "birefringence": 0.128, "reflectance_below_the_gap": 0.118, "electronic_polarisability_Å3_per_formula_unit": 16.1, "electronic_permittivity_tensor": [[4.2, -0.01, 0], [-0.01, 4.46, 0.04], [0, 0.04, 3.94]], "born_charges_e": [{"site": "La1", "mean": 4.71, "tensor": [[4.25, -0.28, 0.07], [-0.11, 4.91, 0.02], [-0.35, 0.12, 4.97]]}, {"site": "La2", "mean": 4.27, "tensor": [[4.17, -0.02, -0.19], [-0.14, 4.37, -0.24], [0.04, -0.25, 4.28]]}, {"site": "Nb1", "mean": 5.98, "tensor": [[6.01, -0.24, -0.21], [-0.08, 6.65, 0.17], [-0.38, 0.28, 5.29]]}, {"site": "Nb2", "mean": 5.93, "tensor": [[5.91, 0.14, -0.49], [-0.08, 6.76, -0.16], [-0.31, -0.04, 5.13]]}, {"site": "Te1", "mean": 3.79, "tensor": [[3.72, 0.07, 0.51], [0.05, 4.28, 0.15], [0.32, -0.14, 3.37]]}, {"site": "Te2", "mean": 4.05, "tensor": [[4.41, 0.17, 0.02], [0.13, 4.64, 0.4], [0.34, 0.42, 3.09]]}, {"site": "O1", "mean": -2.24, "tensor": [[-2.9, 0.58, 0.11], [1.0, -2.72, 0.01], [-0.05, 0.53, -1.09]]}, {"site": "O2", "mean": -2.27, "tensor": [[-3.21, -0.74, 0.17], [-1.1, -2.6, -0.09], [-0.16, -0.56, -0.99]]}, {"site": "O3", "mean": -2.22, "tensor": [[-2.99, -0.23, 0.83], [-0.11, -1.67, -0.06], [0.22, 0.01, -2.0]]}, {"site": "O4", "mean": -2.24, "tensor": [[-1.79, 0.14, -0.54], [0.04, -1.95, 0.01], [0.06, 0.01, -2.97]]}, {"site": "O5", "mean": -2.83, "tensor": [[-2.25, 0, 0.13], [0.17, -5.24, -0.06], [0.15, -0.11, -1.0]]}, {"site": "O6", "mean": -2.22, "tensor": [[-0.9, 0.07, 0.24], [0.08, -1.7, -1.07], [0.19, -1.01, -4.04]]}, {"site": "O7", "mean": -2.14, "tensor": [[-1.0, 0.04, -0.14], [-0.01, -1.48, 0.96], [-0.2, 0.82, -3.93]]}, {"site": "O8", "mean": -2.36, "tensor": [[-1.76, -0.59, -0.63], [-0.56, -2.98, -0.95], [-0.43, -0.42, -2.35]]}, {"site": "O9", "mean": -2.29, "tensor": [[-2.13, 0.68, -0.5], [0.65, -2.79, 0.69], [-0.29, 0.27, -1.95]]}, {"site": "O10", "mean": -2.7, "tensor": [[-1.39, -0.03, -0.32], [-0.11, -4.61, -0.08], [-0.24, -0.05, -2.1]]}, {"site": "O11", "mean": -2.67, "tensor": [[-3.82, -0.36, 0.7], [-0.5, -1.93, 0.16], [0.73, -0.03, -2.26]]}, {"site": "O12", "mean": -2.58, "tensor": [[-4.34, 0.58, 0.26], [0.67, -1.95, 0.13], [0.38, 0.16, -1.44]]}]}, "ground_state": {"method": "r²SCAN", "program": "dft", "energy_above_hull_meV_per_atom": 0, "magnetic_order": "none"}, "notes_on_the_results": {"notes": ["The field's k-mesh was a little too coarse. So the response is corrected by two thirds of the change that r²SCAN shows from that mesh to a converged one, since HSE06's electronic permittivity changed by about that share in our tests. Uncorrected, its mean is 4.15."]}, "run_times": {"this_property": ["HSE06 single point (36 atoms, 6 k-points): 2.1 min on 16 vCPUs (Intel Xeon).", "HSE06 DFPT permittivity and Born charges with their ground state (36 atoms, 6 k-points): 45 min on 16 vCPUs (Intel Xeon).", "r²SCAN DFPT permittivity and Born charges with their ground state (36 atoms, 6 k-points): 96 s on 16 vCPUs (Intel Xeon).", "r²SCAN DFPT permittivity and Born charges with their ground state (36 atoms, 24 k-points, 128-point k-mesh for the field's response in a reduced basis): 3.8 min on one H100 GPU.", "Together these used 13 vCPU-hours and 3.8 min of an H100."]}}